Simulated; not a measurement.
{"formula": "Ti7MoN8", "space_group": "Fm-3m", "property": "a calculation that gave no result", "of": {"calculation": "a search for hops in a learned potential", "settings": {"ion": "N", "by": "interstitial"}}, "method": {"name": "a search for hops in a learned potential, for the crystal as relaxed in r²SCAN", "program": "UPET 0.3.1, and the DFT code"}, "structure": {"cell": {"a": 8.484}, "sites": [["Ti", "4a", 0, 0, 0], ["Ti", "24d", 0, 0.25, 0.25], ["Mo", "4b", 0.5, 0.5, 0.5], ["N", "8c", 0.25, 0.25, 0.25], ["N", "24e", 0.2448, 0, 0]], "relaxed_in": "r²SCAN", "starting_structure": "an ordered model of a disordered alloy, made by putting other elements into a structure from the Materials Project or the Crystallography Open Database and relaxing it with the learned potential PET-OMat"}, "ground_state": {"method": "r²SCAN", "program": "dft", "energy_above_hull_meV_per_atom": 29, "magnetic_order": "none"}, "notes_on_the_results": {"notes": ["No barrier is given for interstitial N, since the search in the learned potential failed to reach the saddle of a hop that may decide the barrier, and a second search, in PET-OMat, gave no sound path either. So DFT had no sound path to calculate. The search ran in the learned potential PET-MAD, in a supercell of 64 atoms that repeats every 8.5 Å, with the crystal's lattice held. The interstitial and its saddles were then relaxed again in a cell of 256 atoms (14.7 Å), whose energies are given. In PET-MAD the perfect supercell is slightly unstable: relaxed from small random shifts, its atoms end up to 0.13 Å from their sites, and its energy falls by 5.5 meV per atom, or 0.35 eV in all. The hops are those of the distorted supercell, with one of each kind standing for the rest. The interstitial can rest in several forms. Form A is at (0.05, 0.05, 0.30), with 2 Ti at 1.96 Å, 1 Mo at 1.98 Å and 1 N at 1.33 Å. Form B, which is 0.12 eV higher, is at (0.25, 0.31, 0.31), with 4 Ti at 1.91 to 2.13 Å and 1 N at 1.34 Å. Energies are counted from the interstitial's lowest form. The interstitial's lowest hop is one from form A to form A, of 0.72 Å, with its saddle at 0.10 eV. Of 17 candidate hops, 1 was followed to a saddle. Halfway along, and roughly relaxed by the potential in the smaller cell, 2 hops whose saddles weren't reached lie at 0.29 eV and 0.91 eV. The search broke down there, so that is no result. Their bands had their highest images at 2.88 eV and 9.36 eV when given up, which is no result either. The search was then repeated with PET-OMat as the potential. Halfway along, and roughly relaxed by the potential in the smaller cell, one hop whose saddle wasn't reached lies at 0.40 eV. The search broke down there, so that is no result. Its band had its highest image at 17.70 eV when given up, which is no result either. Every barrier, place, length and energy here, but the perfect crystal's, comes from structures that the learned potential relaxed and DFT didn't. Fixed settings of the search for hops, unless a run says otherwise: BFGS relaxes the defect's forms to 0.015 eV/Å or for 150 steps, whichever comes first. A band starts with 5 to 9 images between its ends, and has springs of 1 eV/Å² and the improved tangent. FIRE moves it to 0.3 eV/Å or for 25 steps, and then, with its top image climbing and looser limits for the others, to 0.04 eV/Å or for 80 steps. A band that passes a resting place is split there. A top image that hasn't settled is then moved on its own, by BFGS. A hop is given up if its ends relax to other places, if over 0.12 eV/Å is left on its top image, or if an atom jumps over 2.2 Å between images. In a larger cell BFGS relaxes each form and saddle to 0.01 eV/Å or for 110 steps, with a saddle kept from moving along its band. Any band still running 120 minutes into the search is stopped, and so is any relaxation at 180 minutes. Within one search, any second potential only recalculates the energies, with no atom moved, and its figures aren't given here."]}, "run_times": {"this_calculation": ["The learned potential PET-MAD, relaxations and nudged elastic bands for an interstitial's hops (65 atoms, at least 1 path, minima and saddles relaxed again with 257 atoms): 58 min on 16 vCPUs (Intel Xeon).", "The learned potential PET-OMat, relaxations and nudged elastic bands for an interstitial's hops (65 atoms, at least 3 paths, minima and saddles relaxed again with 257 atoms): 13 min on 16 vCPUs (Intel Xeon).", "Together these used 19 vCPU-hours."]}}